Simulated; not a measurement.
{"material": "AlN with Ca on 8.33% of the cation sites and Si on 8.33% of the cation sites, as a (0001) film at -3% biaxial strain", "wanted": "its permittivity, stiffness and piezoelectric constants", "series": ["AlN with 4 X on cation sites and 4 Si on cation sites, in a cell of 48 formula units, as a film at -3% strain: the element X changes", "AlN with 4 Ca on cation sites and 4 X on cation sites, in a cell of 48 formula units, as a film at -3% strain: the element X changes", "AlN with 4 Ca on cation sites and 4 Si on cation sites, in a cell of 48 formula units, as a film: the strain changes", "AlN with n Ca on cation sites and n Si on cation sites, in a cell of 48 formula units, as a film at -3% strain: the number n changes"], "method": "Plane-wave PAW DFT in our DFT code, at 0 K, in a neutral periodic cell of 48 formula units, Al40Ca4Si4N48, with a smooth cutoff centred at 570 eV (510 in HSE06). Structures were searched with the learned potential PET-MAD, and relaxed on the forces of r²SCAN+rVV10. The cations are in one fixed quasi-random arrangement. The film is a bulk cell with no surfaces, whose plane is held at this strain from the same composition's stress-free wurtzite phase (positive is tensile). Its height is free. Values in r²SCAN, PBEsol and LDA are each relaxed again in that functional, on its own lattice. Gaps are between the last filled and the first empty level on four k-points that include Γ, after a search for lower electronic states, and HSE06's are on the r²SCAN+rVV10 structures. Optical permittivities and Born charges are by perturbation theory, on k-points that our DFT code refines. The ions' harmonic response, the stiffness and the Berry phases are by finite differences on the k-point (¼, ¼, ¼).", "definitions": "Permittivities are relative and at fixed strain, stiffnesses are at fixed field, and piezoelectric constants are the proper ones. All are those of one domain, with no part from moving walls, hopping defects or a change of phase. Axis 3 is c, from a cation to the anion that it bonds along c, and the tensors are averaged about it. d33f = e33/C33 and e31f = e31 − e33·C13/C33 are a clamped film's, kt² = e33²/(e33² + ε₀·ε33·C33), and the sound speed is the longitudinal one at open circuit. Stiffnesses are the slopes of the stress in the strained state, and C13 is that of σ3. The effective polar frequency is that at which one vibration with all the Born charges' strength would give the ions' part of the permittivity. The shifts are means along axis 3, for a field or a strain along it, and linearity is tested only there. Coordinations are Hoppe's effective ones.", "known_errors": ["Mean errors of r²SCAN+rVV10 against measurements at room temperature, with marks that were set beforehand: undoped wurtzites' stiffness, 5% on 15 values (mark 10%); undoped wurtzites' piezoelectric constants, 17% on 6 values (mark 20%); undoped wurtzites' static permittivity, 8% on 5 values (mark 15%); AlScN's stiffness, 5% on 14 values (mark 10%) and 8% on 6 changes with doping (mark 50%); AlScN's piezoelectric constants e, 10% on 11 values (mark 20%) and 22% on 2 changes with doping (mark 50%); AlScN's piezoelectric constants d, 13% on 7 values (mark 30%); d33 in wurtzite alloys other than AlScN, 57% on 4 values (mark 30%), which misses; their gain in d33, 37% on 6 changes with doping (mark 50%); AlN alloys' coupling, 36% on 7 values (mark 30%) and 65% on 2 changes with doping (mark 50%), which misses; AlN alloys' sound speed, 6% on 5 values (mark 7%) and 20% on 3 changes with doping (mark 50%); AlN alloys' static permittivity, 19% on 8 values (mark 20%); wurtzites' optical permittivity, 12% on 11 values (mark 10%) and 37% on 5 changes with doping (mark 50%), which misses.", "For AlN and its alloys alone, the sizes were off by these amounts: static permittivity −35 to +15% (9 values); constants e −13 to +24% (14 values); constants d −22 to +28% (9 values); coupling −4 to +94% (7 values); stiffness −16 to +14% (19 values); optical permittivity −6 to −3% (3 values).", "Most alloys' measured values are films' or resonators', and laboratories differ by up to about half, so that error may not all be the method's. Strained films, GaN's piezoelectric constants and hosts other than AlN, GaN and ZnO weren't checked against measurements.", "Against denser k-meshes, in three alloys, the semilocal permittivities, stiffnesses and e33 moved by 0.2% at most, and the shears' e by under 2%.", "In 8 polar cells VASP, along our DFT code's patterns of shifts, differed on average by 12.6% in the ions' part of ε33, 1.2% in e33 and 0.3% in C33.", "In 12 nitride alloys, the standard deviation between two or three quasi-random arrangements was 0 to 8% in e33, 1 to 12% in d33f and 0 to 5% in ε33."], "phases": {"wurtzite": {"static_permittivity_33": {"r²SCAN+rVV10": 9.57, "r²SCAN": 9.59, "PBEsol": 10.23, "LDA": 10.0}, "static_permittivity_11": {"r²SCAN+rVV10": 7.97, "r²SCAN": 7.98, "PBEsol": 8.52, "LDA": 8.35}, "optical_permittivity_33": {"r²SCAN+rVV10": 4.56, "r²SCAN": 4.54, "PBEsol": 4.97, "LDA": 4.88}, "optical_permittivity_11": {"r²SCAN+rVV10": 4.3, "r²SCAN": 4.28, "PBEsol": 4.68, "LDA": 4.61}, "e33_C_per_m2": {"r²SCAN+rVV10": 0.95, "r²SCAN": 0.9, "PBEsol": 1.01, "LDA": 1.09}, "e31_C_per_m2": {"r²SCAN+rVV10": -0.66, "r²SCAN": -0.65, "PBEsol": -0.69, "LDA": -0.71}, "e15_C_per_m2": {"r²SCAN+rVV10": -0.62, "r²SCAN": -0.6, "PBEsol": -0.64, "LDA": -0.66}, "d33f_pm_per_V": {"r²SCAN+rVV10": 2.34, "r²SCAN": 2.22, "PBEsol": 2.66, "LDA": 2.72}, "e31f_C_per_m2": {"r²SCAN+rVV10": -0.94, "r²SCAN": -0.91, "PBEsol": -0.99, "LDA": -1.04}, "thickness_coupling_kt2_percent": {"r²SCAN+rVV10": 2.6, "r²SCAN": 2.3, "PBEsol": 2.9, "LDA": 3.2}, "C33_GPa": {"r²SCAN+rVV10": 408, "r²SCAN": 405, "PBEsol": 381, "LDA": 400}, "C11_GPa": {"r²SCAN+rVV10": 404, "r²SCAN": 403, "PBEsol": 375, "LDA": 392}, "C12_GPa": {"r²SCAN+rVV10": 170, "r²SCAN": 168, "PBEsol": 163, "LDA": 172}, "C13_GPa": {"r²SCAN+rVV10": 117, "r²SCAN": 114, "PBEsol": 115, "LDA": 122}, "C44_GPa": {"r²SCAN+rVV10": 89, "r²SCAN": 90, "PBEsol": 80, "LDA": 83}, "sound_speed_along_c_km_per_s": {"r²SCAN+rVV10": 11.1, "r²SCAN": 11.07, "PBEsol": 10.79, "LDA": 10.94}, "gap_eV": {"r²SCAN+rVV10": 3.79, "r²SCAN": 3.8, "PBEsol": 3.13, "LDA": 3.35, "HSE06": 4.59}, "lattice_constants_A": {"r²SCAN+rVV10": [3.047, 5.13], "r²SCAN": [3.05, 5.136], "PBEsol": [3.054, 5.141], "LDA": [3.03, 5.101]}, "what_explains_them_in_r²SCAN+rVV10": {"c_over_a": 1.684, "mean_u": 0.373, "least_and_most_buckling_of_a_column_A": [0.45, 0.78], "volume_per_cation_site_A3": 20.62, "density_g_per_cm3": 3.397, "by_element": {"Al": {"coordination": 3.9, "bond_A": 1.865, "bader_charge_e": 2.5, "born_charge_11_33_e": [2.54, 2.68], "shift_against_N_pm_per_MV_per_cm": 0.22, "shift_against_N_pm_per_percent_of_strain": 0.65}, "Ca": {"coordination": 4.0, "bond_A": 2.193, "bader_charge_e": 1.4, "born_charge_11_33_e": [2.21, 2.23], "shift_against_N_pm_per_MV_per_cm": 0.11, "shift_against_N_pm_per_percent_of_strain": 1.71}, "Si": {"coordination": 3.9, "bond_A": 1.766, "bader_charge_e": 3.15, "born_charge_11_33_e": [3.1, 3.32], "shift_against_N_pm_per_MV_per_cm": 0.17, "shift_against_N_pm_per_percent_of_strain": 0.6}, "N": {"coordination": 3.7, "bond_A": 1.857, "bader_charge_e": -2.46, "born_charge_11_33_e": [-2.56, -2.7]}}, "mean_stress_in_the_plane_GPa": -13.9, "effective_polar_frequency_11_33_per_cm": [678, 612], "ions'_part_of_the_permittivity_33": {"linear": 5.01, "between fields of ±1 MV/cm": 5.01}, "with_the_ions_clamped": {"e33_C_per_m2": -0.57, "C33_GPa": 508}, "ions'_part_of_e33_C_per_m2": {"linear": 1.53, "between strains of ±0.5%": 1.53}}}}, "changes": {"from": "AlN with Ca on 8.33% of the cation sites and Si on 8.33% of the cation sites, as a (0001) film at 0% biaxial strain", "the wurtzite phase's static permittivity along c": {"r²SCAN+rVV10": -0.38, "r²SCAN": -0.37, "PBEsol": -0.42, "LDA": -0.41, "methods_agree_on_the_sign": "yes"}, "the wurtzite phase's e33, in C/m²": {"r²SCAN+rVV10": -0.57, "r²SCAN": -0.56, "PBEsol": -0.58, "LDA": -0.58, "methods_agree_on_the_sign": "yes"}, "the wurtzite phase's d33 with its plane clamped, in pm/V": {"r²SCAN+rVV10": -2.22, "r²SCAN": -2.19, "PBEsol": -2.52, "LDA": -2.47, "methods_agree_on_the_sign": "yes"}, "the wurtzite phase's thickness coupling kt², in %": {"r²SCAN+rVV10": -4.7, "r²SCAN": -4.5, "PBEsol": -5.1, "LDA": -5.4, "methods_agree_on_the_sign": "yes"}, "the wurtzite phase's C33, in GPa": {"r²SCAN+rVV10": 75, "r²SCAN": 73, "PBEsol": 74, "LDA": 79, "methods_agree_on_the_sign": "yes"}}, "r²SCAN+rVV10_structure_of_the_wurtzite_phase": {"cell_A": [[9.14, 0.0, 0.0], [0.0, 10.553, 0.0], [0.0, 0.0, 10.26]], "fractional_positions": {"Al": "0.9999 0.9986 0.9983; 0.1657 0.2492 0.9956; 0.9998 0.1666 0.2472; 0.1619 0.4116 0.2531; 0.9999 0.9993 0.4987; 0.1666 0.2533 0.4985; 0.9970 0.1673 0.7473; 0.1667 0.4130 0.7409; 0.0043 0.4994 0.9949; 0.1660 0.7500 0.0076; 0.9972 0.6645 0.2546; 0.1658 0.9184 0.2480; 0.9985 0.5015 0.5028; 0.1575 0.7515 0.4972; 0.9999 0.6681 0.7481; 0.1578 0.9159 0.7575; 0.3337 0.9952 0.9900; 0.5003 0.2551 0.0073; 0.3318 0.1666 0.2433; 0.4994 0.4159 0.2425; 0.4946 0.2527 0.4930; 0.3331 0.1607 0.7552; 0.3269 0.4999 0.0161; 0.5002 0.7427 0.0053; 0.5025 0.9190 0.2536; 0.5064 0.7493 0.4952; 0.5042 0.9122 0.7538; 0.8310 0.2590 0.9911; 0.6660 0.1666 0.2575; 0.6666 0.9985 0.5008; 0.8342 0.2486 0.4980; 0.6646 0.1682 0.7383; 0.8361 0.4193 0.7464; 0.6722 0.5036 0.0047; 0.8358 0.7484 0.9929; 0.8329 0.9184 0.2584; 0.6679 0.5004 0.4958; 0.8347 0.7511 0.5027; 0.6735 0.6686 0.7436; 0.8390 0.9153 0.7451", "Ca": "0.3322 0.0067 0.5130; 0.5028 0.4079 0.7643; 0.3343 0.6690 0.7583; 0.6698 0.0097 0.9939", "Si": "0.3312 0.6631 0.2520; 0.3296 0.4966 0.4917; 0.8369 0.4167 0.2507; 0.6715 0.6664 0.2551", "N": "0.9958 0.0000 0.1844; 0.1630 0.2516 0.1801; 0.0003 0.1687 0.4326; 0.1659 0.4233 0.4347; 0.0006 0.0051 0.6834; 0.1659 0.2453 0.6859; 0.9956 0.1678 0.9359; 0.1711 0.4166 0.9328; 0.9918 0.4954 0.1888; 0.1725 0.7426 0.1974; 0.9944 0.6620 0.4350; 0.1470 0.9073 0.4234; 0.0022 0.4998 0.6863; 0.1454 0.7618 0.6751; 0.0047 0.6639 0.9396; 0.1629 0.9131 0.9456; 0.3350 0.9967 0.1833; 0.5037 0.2482 0.1905; 0.3280 0.1934 0.4178; 0.4942 0.4265 0.4319; 0.3300 0.9925 0.7272; 0.4920 0.2235 0.6676; 0.3363 0.1702 0.9424; 0.4988 0.4259 0.9868; 0.3252 0.5054 0.2031; 0.5032 0.7342 0.2000; 0.3320 0.6585 0.4282; 0.5160 0.9060 0.4290; 0.3176 0.4884 0.6530; 0.5241 0.7572 0.6705; 0.3300 0.6628 0.9750; 0.4864 0.8967 0.9349; 0.6699 0.0018 0.2085; 0.8306 0.2626 0.1873; 0.6669 0.1701 0.4391; 0.8352 0.4152 0.4230; 0.6709 0.9993 0.6901; 0.8349 0.2544 0.6807; 0.6615 0.2040 0.9163; 0.8364 0.4248 0.9347; 0.6813 0.5063 0.1989; 0.8241 0.7460 0.1898; 0.6722 0.6638 0.4238; 0.8341 0.9158 0.4419; 0.6871 0.5088 0.6722; 0.8372 0.7497 0.6847; 0.6674 0.6647 0.9358; 0.8563 0.9041 0.9242"}}, "run_times": ["one phase's search with PET-MAD, and its r²SCAN+rVV10 relaxations in our DFT code, 2 runs (96 atoms): 128 to 129 s each on 8 vCPUs (AMD EPYC).", "one phase's r²SCAN+rVV10 relaxations in our DFT code as a clamped film, with starts and steps from PET-MAD (96 atoms): 159 s on 8 vCPUs (Intel Xeon).", "r²SCAN+rVV10 relaxations and responses to fields and strains, for 1 phase, in our DFT code (96 atoms): 546 s on 16 vCPUs (AMD EPYC).", "the phases relaxed again in r²SCAN, in our DFT code, with steps from PET-MAD (96 atoms): 112 s on 8 vCPUs (Intel Xeon).", "r²SCAN relaxations and responses to fields and strains, for 1 phase, in our DFT code (96 atoms): 818 s on 16 vCPUs (Intel Xeon).", "the phases relaxed again in PBEsol, in our DFT code, with steps from PET-MAD (96 atoms): 52 s on 8 vCPUs (Intel Xeon).", "PBEsol relaxations and responses to fields and strains, for 1 phase, in our DFT code (96 atoms): 297 s on 16 vCPUs (Intel Xeon).", "the phases relaxed again in LDA, in our DFT code, with steps from PET-MAD (96 atoms): 55 s on 8 vCPUs (Intel Xeon).", "LDA relaxations and responses to fields and strains, for 1 phase, in our DFT code (96 atoms): 191 s on 16 vCPUs (AMD EPYC).", "HSE06 single points in our DFT code, with a search for lower electronic states (96 atoms): 225 s on 16 vCPUs (Intel Xeon)."]}